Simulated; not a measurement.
{"formula": "Ba7Bi3O2", "space_group": "I4/mmm", "property": "surface energy and work function", "of": {"face": "(1 0 3)", "terminations": ["Bi, with Ba at 0.46 Å beneath it as cut", "Ba, with BaO at 0.55 Å beneath it as cut"]}, "method": {"name": "r²SCAN+rVV10 on a slab", "program": "dft", "known_error": "In our r²SCAN tests, work functions were 0.2 eV too low on average and up to 0.7 (37 faces of 16 crystals), and five elements' mean surface energies within 21% of measurement; compounds' are untested."}, "notes": ["The surface stress is rough: in our test on one face of a metal, it went from 0.8 to 1.9 N/m with the mesh and the thickness.", "The cut breaks 13.5 Ba–Bi (3.63 to 3.85 Å) and 4.5 Ba–O (2.68 to 3.09 Å) bonds per nm², for the two new faces together.", "The slab's two sides differ, so its energy and stress are their means, and any pair of numbers is in the order of the terminations.", "The slab is bare and stoichiometric. A learned potential (PET-OMat) chose its cut and starting positions, from which r²SCAN+rVV10 relaxed it, with its middle held. A reconstruction may have been missed, and no other thickness was tried.", "The values leave out spin–orbit coupling."], "caution": "Some of these results are doubtful; see the notes after them.", "values": {"mean_surface_energy_J_per_m2": 0.59, "work_function_eV": [2.19, 2.21], "mean_tensile_surface_stress_averaged_over_directions_N_per_m": 0.4, "outer_atoms_move_out_from_slab_middle_A": [{"Bi": -0.4}, {"Ba": -0.43}]}, "structure": {"cell": {"a": 5.355, "c": 29.121}, "sites": [["Ba", "2a", 0, 0, 0], ["Ba", "4e", 0, 0, 0.1997], ["Ba", "8g", 0, 0.5, 0.095], ["Bi", "2b", 0, 0, 0.5], ["Bi", "4e", 0, 0, 0.3209], ["O", "4e", 0, 0, 0.0936]], "relaxed_in": "r²SCAN+rVV10", "starting_structure": "a calculated one from the Alexandria database", "slab": {"atoms": 36, "thickness_A": 14.1, "surface_cell": {"a": 5.35, "b": 16.84, "gamma": 99.1}}}, "ground_state": {"method": "r²SCAN+rVV10", "program": "dft", "energy_above_hull_meV_per_atom": 17, "magnetic_order": "none"}, "notes_on_the_results": {"notes": ["Those differ slightly, which adds to the error of any difference between the runs, and can by itself fail a check.", "Another cut of this face gives 0.57 J/m²."]}, "run_times": {"this_property": ["The learned potential PET-OMat, first guess at the structure, which DFT may not use (12 atoms): 16 s on 4 vCPUs (AMD EPYC).", "The learned potential PET-OMat, screening and relaxations of candidate slabs, 3 runs (at most 112 atoms): from 58 s (1 face) to 5.2 min (14 faces) on 16 vCPUs (Intel Xeon), summing to 7.6 min.", "r²SCAN+rVV10 relaxation in a fixed cell (12 atoms, 49 k-points, cell with vacuum, 5 steps): 4.4 min on 4 vCPUs (Intel Xeon 6975P-C).", "r²SCAN+rVV10 single point (12 atoms, 121 k-points, cell with vacuum): 91 s on 4 vCPUs (Intel Xeon Platinum 8488C).", "r²SCAN+rVV10 single point (12 atoms, 605 k-points): 68 s on 4 vCPUs (AMD EPYC 9R45).", "r²SCAN+rVV10 single point, 8 runs: from 44 s (12 atoms, 572 k-points) to 4.2 min (72 atoms, 24 k-points, cell with vacuum) on 16 vCPUs (AMD EPYC), summing to 15 min.", "r²SCAN+rVV10 relaxation in a fixed cell, 4 runs (cell with vacuum): from 98 s (24 atoms, 21 k-points, 7 steps) to 5.2 min (72 atoms, 12 k-points, 8 steps) on 16 vCPUs (AMD EPYC), summing to 11 min.", "Together these used 9.4 vCPU-hours.", "These runs were for 5 cuts of its faces together."]}}